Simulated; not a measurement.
{"step": "Ir(EtCp)(cod)* → Ir(cod)* + (EtCp)*", "abbreviations": {"EtCp": "ethylcyclopentadienyl, C7H9", "cod": "1,5-cyclooctadiene, C8H12"}, "face": "Ir(100)", "about": "Part of a network of reactions for the thermal atomic layer deposition of Ir on itself. The slab was cut from the crystal at rev-vdW-DF2's lattice (a = 3.859 Å), and is 7.7 Å thick, with its lowest 60% of atoms held. In rev-vdW-DF2 its surface energy is 22% above that of the lowest face that was tried, (111). In rev-vdW-DF2's tests of this slab with Cl, CO and an adatom, a finer k-mesh than the energies' moved an energy of adsorption by up to 0.009 eV (0.5%), a wider cell (where the site was the same) by 0.02 eV (0.9%), and more held layers by 0.06 eV (3.3%), where the percentages are of those energies' mean size. This face is as it was cut. A real clean Ir(100) takes on a denser, nearly hexagonal top layer, which many adsorbates undo, and which wasn't calculated.", "method": "Plane-wave PAW DFT in our DFT code. rev-vdW-DF2 made the structures and vibrations, from starts that learned potentials proposed, and r²SCAN+rVV10, optB88-vdW and RPBE are single points on those structures. optB88-vdW is close kin to rev-vdW-DF2, so their agreement shows little, and RPBE has no dispersion, so it binds large fragments too weakly. A star marks what is adsorbed. Each fragment is alone in its cell on a clean face, where a film that grows is crowded and rough. Energies are electronic, with no zero-point energy unless they say so. The slab is Ir125, with its lowest 75 atoms held, in a cell of 1.86 nm² by 27.5 Å, with a dipole correction. Its k-mesh is 2×2 shifted for structures and 3×3 shifted for energies, which are extrapolated from a Gaussian smearing of 0.2 eV. Each energy had a search for lower electronic states. rev-vdW-DF2's also tested for a magnet, and the other methods have spin only where it found one. Wavenumbers are with the slab held still, so by the reduced mass the stretch of a bond to one of its atoms is too low, by up to about half where that atom is much the lighter. Reactants and products are each at their lowest found, and apart, from runs that aren't among those timed here. For a metal complex that any cycle doses, a whole silane, H2, O2, O3 and N2O, that is only among the forms in which it lands from the gas. Free molecules and solids were relaxed in rev-vdW-DF2 too, in cells and meshes of their own, and each method has one cutoff for them and the slab. Atoms count as bonded within 1.22 times the sum of their covalent radii plus 0.1 Å, and hollows of different stacking aren't told apart.", "search": "The learned potential PET-MAD began 32 scans, and refined the lowest, which it also tried at 24 other places. Another learned potential climbed from 32 copies of the lowest tops. DFT tried 2 of the lowest paths, and a lower one may exist. Moves between sites and conformers are taken to be faster than the step. One calculator jumped between all these structures, which is the likely cause of any warning on its trajectory's energy.", "known_errors": ["Against 15 barriers of small molecules on Ru, Rh, Ir and NiAl, derived from measurements (three are those of functionals that match molecular beams, one of them RPBE), the mean absolute error was 0.41 eV (46% of the mean size) in rev-vdW-DF2, 0.50 (55%) in r²SCAN+rVV10, 0.35 (39%) in optB88-vdW and 0.16 (18%) in RPBE. On average rev-vdW-DF2 put the 7 from the gas 0.56 eV (77%) too low, the 5 splittings on the surface 0.29 eV (31%) too low and the 3 recombinations 0.28 eV (22%) too high. In rev-vdW-DF2, 29 differences between them of over 0.2 eV (0.87 on average) were 58% off, and 86% had the right sign. So rev-vdW-DF2 missed our pass mark (0.2 eV and 25%, with differences under 50% off and 85% right in sign). RPBE met it. Trends between faces are barely tested. No measured case had a halogen, a precursor or a large ligand, or was on Mo or a silicide.", "In all 26 whole reactions that were checked against tabulated enthalpies (of metal halides, carbonyls and RuO₄), all four methods put the way from the gaseous precursor to the film too far uphill, by a mean 1.6 to 1.9 eV a molecule (47% to 57% of the mean size). Their spread doesn't show this error, and how it's shared among the steps is unknown.", "A random 162 steps were searched again on PET-MAD alone, about three times as hard and from another seed. In rev-vdW-DF2 its top was over 0.1 eV lower (about 14% of a typical barrier) in 24, and that much higher in 11. Only 10 of the lower ones were converged saddles that lead to the products, and those were at most 0.5 eV lower.", "As a test of the program alone, VASP made r²SCAN+rVV10 single points on the same structures for 1099 steps of smaller fragments without spin. Its barriers differed from our DFT code's by a mean 0.004 eV (0.6% of their mean size), and by at most 0.03."], "outcome": "The top is a saddle that was converged on DFT's forces, with a negative curvature along its mode. DFT relaxations from its two sides gave the structures before and after it. Those could stop at 0.05 eV/Å, so either may be a shelf and no true minimum. It's the highest point of a path of several stages, not all of which DFT followed. The reactants are still whole on both sides of this saddle, so it only changes how they're bound. A further search went on from there towards the products, and its top lies 2.46 eV lower in rev-vdW-DF2.", "top_above_the_reactants_eV": {"rev-vdW-DF2": 0.15, "r²SCAN+rVV10": 0.09, "optB88-vdW": 0.2, "RPBE": 0.26, "range": "0.17 eV, 97% of their mean size (0.11 eV without RPBE)"}, "top_above_the_free_molecule_eV": {"rev-vdW-DF2": -1.66, "r²SCAN+rVV10": -2.14, "optB88-vdW": -1.63, "RPBE": 0.4, "range": "2.54 eV, 174% of their mean size (0.51 eV without RPBE)", "signs": "differ, but only by RPBE's"}, "reaction_energy_eV": {"rev-vdW-DF2": -3.97, "r²SCAN+rVV10": -4.26, "optB88-vdW": -3.9, "RPBE": -3.39, "range": "0.87 eV, 22% of their mean size (0.36 eV without RPBE)", "signs": "agree"}, "rates": {"about": "By transition-state theory, at kT/h over the highest in free energy of the top and the two sides, with no tunnelling, diffusion or count of equivalent paths. Where two fragments meet, a constant is per site, and is to be multiplied by both coverages. The adsorbate's atoms vibrate harmonically on a rigid slab, with imaginary modes and those under 50 cm⁻¹ raised to that, which understates the entropy of what is loosely bound.", "°C": [200, 300, 400], "forward": {"rev-vdW-DF2_zero_point_change_to_the_top_eV": -0.04, "rev-vdW-DF2_prefactor_over_the_top_at_300_°C_per_s": "3.9e+12", "log10_rate_constant_per_s": {"rev-vdW-DF2": [11.4, 11.6, 11.8], "r²SCAN+rVV10": [12.0, 12.1, 12.2], "optB88-vdW": [10.8, 11.1, 11.4], "RPBE": [10.2, 10.7, 11.0], "range": [1.8, 1.4, 1.2], "range_without_RPBE": [1.2, 1.0, 0.8]}}, "backward": {"rev-vdW-DF2_zero_point_change_to_the_top_eV": -0.05, "rev-vdW-DF2_prefactor_over_the_top_at_300_°C_per_s": "2.0e+12", "log10_rate_constant_per_s": {"rev-vdW-DF2": [-31.1, -23.5, -18.2], "r²SCAN+rVV10": [-33.6, -25.6, -19.9], "optB88-vdW": [-31.0, -23.4, -18.1], "RPBE": [-26.0, -19.3, -14.6], "range": [7.6, 6.3, 5.3], "range_without_RPBE": [2.6, 2.2, 1.8]}}, "from_the_gas": {"about": "Of an ideal gas that is trapped at every collision, and then either leaves or takes this step, on 15 sites a nm².", "collisions_per_site_and_s_at_10_Pa": [4100.0, 3700.0, 3400.0], "log10_chance_per_collision": {"rev-vdW-DF2": [0.0, 0.0, 0.0], "r²SCAN+rVV10": [0.0, 0.0, 0.0], "optB88-vdW": [0.0, 0.0, 0.0], "RPBE": [-9.6, -8.9, -8.3], "range": [9.6, 8.9, 8.3], "range_without_RPBE": [0.0, 0.0, 0.0]}}}, "in_rev-vdW-DF2": {"apart": {"Ir(EtCp)(cod)*": "C to 1 Ir (×3)", "Ir(cod)*": "Ir to 4 Ir", "(EtCp)*": "C to 1 Ir (×5)"}, "along_the_path": {"before": {"eV_against_the_top_on_the_structures_mesh": -0.07, "parting_Ir1–C14_Å": 2.27, "bonded": "C to 1 Ir (×4)"}, "top": {"eV_against_the_top_on_the_structures_mesh": 0.0, "parting_Ir1–C14_Å": 2.3, "bonded": "C to 1 Ir (×5)"}, "after": {"eV_against_the_top_on_the_structures_mesh": -2.56, "parting_Ir1–C14_Å": 2.43, "bonded": "Ir to 4 Ir; C to 1 Ir (×4); C to 2 Ir"}}, "at_the_top": {"bonds_to_the_slab_Å": {"C9–Ir(s)": [2.3], "C10–Ir(s)": [2.14], "C12–Ir(s)": [2.19], "C14–Ir(s)": [2.14], "C16–Ir(s)": [2.35]}, "own_bonds_Å": {"C2–C6": 1.52, "C6–C9": 1.52, "C9–C10": 1.5, "Ir1–C12": 2.32, "C10–C12": 1.52, "Ir1–C14": 2.3, "C12–C14": 1.51, "C9–C16": 1.45, "C14–C16": 1.49, "Ir1–C18": 2.11, "Ir1–C20": 2.09, "C18–C20": 1.44, "C20–C22": 1.51, "C22–C25": 1.54, "Ir1–C28": 2.1, "C25–C28": 1.52, "Ir1–C30": 2.09, "C28–C30": 1.44, "C30–C32": 1.51, "C18–C35": 1.52, "C32–C35": 1.54}, "bader_charge_e": 0.17, "bader_charges_e": {"Ir1": 0.51, "C2": 0.02, "C6": 0.06, "C9": -0.08, "C10": -0.11, "C12": -0.24, "C14": -0.2, "C16": -0.15, "C18": -0.08, "C20": -0.06, "C22": 0.05, "C25": 0.05, "C28": -0.07, "C30": -0.07, "C32": 0.06, "C35": 0.05}, "work_function_eV": {"clean": 5.81, "with_it": 4.1}, "d_band_centre_of_the_bonded_atoms_when_clean_eV": -2.03, "largest_move_of_a_slab_atom_Å": 0.17, "wavenumbers_cm-1": "33i 25 34 43 46 68 76 100 123 142 156 165 174 194 221 248 257 274 326 340 394 411 431 443 486 497 530 554 579 583 588 639 677 683 709 742 773 774 795 816 818 820 834 853 865 880 887 909 916 946 958 962 969 988 991 996 1025 1049 1058 1068 1087 1141 1150 1152 1165 1191 1192 1212 1217 1218 1223 1242 1279 1283 1311 1315 1317 1343 1345 1348 1360 1399 1400 1416 1430 1433 1434 1438 1442 1467 2862 2871 2897 2902 2914 2916 2923 2955 2961 2964 2971 2982 2983 2990 2995 2996 2999 3010 3011 3017 3105", "structure_Å": "Ir1 0.00 0.00 4.19; C2 1.97 3.69 3.42; H3 1.97 4.65 3.96; H4 2.61 3.81 2.53; H5 2.44 2.93 4.07; C6 0.55 3.30 3.03; H7 0.08 4.12 2.44; H8 -0.07 3.20 3.95; C9 0.39 2.01 2.26; C10 -0.97 1.42 2.05; H11 -1.79 1.84 2.65; C12 -0.81 -0.09 2.02; H13 -1.52 -0.75 2.56; C14 0.68 -0.38 2.03; H15 1.05 -1.32 2.49; C16 1.35 0.92 2.25; H17 2.39 1.00 2.57; C18 1.19 0.61 5.82; H19 1.93 1.33 5.45; C20 1.44 -0.77 5.50; H21 2.36 -0.99 4.95; C22 0.89 -1.93 6.30; H23 1.06 -2.85 5.71; H24 1.47 -2.06 7.23; C25 -0.61 -1.78 6.59; H26 -1.07 -2.78 6.67; H27 -0.78 -1.30 7.56; C28 -1.31 -0.99 5.49; H29 -2.04 -1.57 4.91; C30 -1.52 0.43 5.56; H31 -2.40 0.82 5.02; C32 -1.06 1.32 6.70; H33 -1.71 1.18 7.59; H34 -1.19 2.36 6.39; C35 0.42 1.07 7.05; H36 0.87 1.99 7.44; H37 0.52 0.32 7.85; Ir(s) 1.32 1.99 0.16; Ir(s) -1.45 1.94 0.03; Ir(s) -1.44 -0.78 0.04; Ir(s) 1.30 -0.80 0.02"}}, "notes": ["Ir(EtCp)(cod)* is taken as it lands from the gas, with no full bond from its Ir to the slab. A form with one may be much lower, and may be the one in which it lands on another face.", "Whatever has over nine atoms other than H is in a wider cell than the rest. Each energy is taken against its own cell's clean slab.", "In RPBE the reactant lies above the free molecule at this structure, so that method's rates here mean little."], "run_times": ["a search for a fragment's poses with the learned potential PET-MAD (162 atoms): 2,033 s on 16 vCPUs (AMD EPYC).", "a search for a step's saddles with the learned potential PET-MAD, 2 runs (162 atoms): 5,350 to 7,305 s each on 16 vCPUs (Intel Xeon).", "rev-vdW-DF2 search for a saddle and its ends in our DFT code, with the learned potential PET-MAD choosing the steps, 3 runs (162 atoms): 4,836 to 9,993 s each on 16 vCPUs (AMD EPYC, Intel Xeon).", "rev-vdW-DF2 relaxation of a slab in our DFT code (125 atoms): 186 s on 16 vCPUs (Intel Xeon).", "a run of our DFT code that needed more memory, 2 runs (125 to 162 atoms): 365 to 557 s each on 16 vCPUs (Intel Xeon).", "rev-vdW-DF2 single point on a slab in our DFT code, with a search for lower electronic states, 2 runs (125 to 162 atoms): 947 to 1,316 s each on 32 vCPUs (Intel Xeon).", "r²SCAN+rVV10 single point on a slab in our DFT code, with a search for lower electronic states, 2 runs (125 to 162 atoms): 524 to 1,145 s each on 16 vCPUs (AMD EPYC, Intel Xeon).", "optB88-vdW single point on a slab in our DFT code, with a search for lower electronic states, 2 runs (125 to 162 atoms): 178 to 460 s each on 16 vCPUs (AMD EPYC, Intel Xeon).", "RPBE single point on a slab in our DFT code, with a search for lower electronic states, 2 runs (125 to 162 atoms): 165 to 322 s each on 16 vCPUs (AMD EPYC, Intel Xeon).", "rev-vdW-DF2 single point on a slab in our DFT code, with a search for lower electronic states (125 atoms): 92 s on 16 vCPUs (AMD EPYC).", "searches for saddles and their ends with a learned potential, and not DFT (162 atoms): 11 s on one shared H100.", "rev-vdW-DF2 force constants of an adsorbate by finite differences in our DFT code, 7 runs (162 atoms): 1,485 to 5,093 s each on 16 vCPUs (AMD EPYC, Intel Xeon)."]}